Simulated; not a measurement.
{"formula": "CoPd", "space_group": "Cmmm", "property": "Bader charges", "method": {"name": "r²SCAN, with Bader's analysis of the density", "program": "our DFT code", "known_error": "In our tests on over 100 crystals, our DFT code's and VASP's mean charges of an element differed by 0.01 e in the median, and by about 0.3 e at most, in perchlorates, where our DFT code's match a calculation with all the electrons."}, "notes": ["A Bader charge is not an oxidation state: in a salt it's usually smaller, and in an alloy it also counts how the atoms share the space.", "Our own script averages the atoms' charges, and gives any maximum of the density on a bond between two like atoms of a non-metal or metalloid to those atoms.", "Electrons between the atoms, as in an electride, count as an atom's unless the density has a maximum there.", "The remaining notes are on the crystal's structure and ground state.", "r²SCAN puts the magnetic metals Cr, Fe and Co too low in energy beside many of their compounds, so one that has been made can seem unstable, most of all where that element is among its competing phases.", "r²SCAN can give a metal moments that are too large, or that the real one lacks, and can choose the wrong order."], "structure": {"cell": {"a": 5.716, "b": 6.863, "c": 2.693}, "sites": [["Co", "4g", 0.1984, 0, 0], ["Pd", "4j", 0, 0.2922, 0.5]], "relaxed_in": "r²SCAN", "starting_structure": "a calculated one from the Alexandria database"}, "values": {"mean_charges_e": {"Co": 0.4, "Pd": -0.4}, "mean_basin_volumes_Å3": {"Co": 10.8, "Pd": 15.7}}, "ground_state": {"method": "r²SCAN", "program": "our DFT code", "energy_above_hull_meV_per_atom": 75, "magnetic_order": "ferromagnetic"}, "run_times": {"this_property": ["Our DFT code, r²SCAN single point with Bader charges (4 atoms, 4,032 k-points, spin-polarised): 48 s on 16 vCPUs (AMD EPYC)."]}}